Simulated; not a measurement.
{"formula": "CuAuGa2O4", "space_group": "P-6m2", "property": "point defect", "of": {"defect": "Mg on Cu's site"}, "method": {"name": "r²SCAN supercell at one k-point, searched from several starting structures in PBEsol, corrected for its size, and set against HSE06's band edges", "program": "VASP 6.6.1, with our DFT code for the band edges and the permittivity, and pydefect 0.10.1 for the correction"}, "notes": ["Charges from +1 to −1 were calculated, in a supercell of 96 atoms whose images lie 10.3 Å apart. There, at one mean-value k-point, away from Γ, VASP relaxed seven defect structures with PBEsol, and then, with r²SCAN, the best at each charge that the defect held. A relaxation stops, often at its first step in the second functional, once it is predicted to gain under 4 meV more in the first or 8 meV in the second, and that gain is counted. One that runs out of steps may have up to 50 meV left. The size correction (after Kumagai and Oba) uses a static permittivity of 8.1 to 12.3 by axis.", "Only the nearest neighbours are listed, so longer bonds may be left out.", "The remaining notes are on the crystal's structure and ground state.", "r²SCAN binds monovalent Cu in oxides too weakly against divalent Cu and the metal, by about 0.1 eV for each Cu atom in our test against measurement. So it makes Cu₂O unstable against CuO and Cu, though the real one is stable.", "r²SCAN puts Cu's and Ag's filled d levels too high, so such a compound's gap is typically 0.8 to 1.5 eV too narrow, and can close."], "caution": "Some of these results are doubtful; see the notes after them.", "values": {"host_band_gap_eV": 1.49, "stable_charges": [1, 0], "further_charges_may_be_stable": true, "transition_levels": [{"charges": "+1/0", "above_valence_band_eV": 1.44, "below_conduction_band_eV": 0.05, "kind": "shallow donor"}], "formation_energy_with_fermi_level_at_valence_band_top_eV": {"+1": 2.07, "0": 3.51}, "formation_energy_with_fermi_level_in_mid_gap_eV": 2.81, "growth_for_these_energies": {"favours_the_defect": "most", "chemical_potentials_from_elements_at_0_K_eV": {"Mg": -5.21, "Cu": -0.44}, "in_equilibrium_with": ["the phases into which the crystal would decompose, in its place", "solid CuO from the Materials Project", "solid Ga₂O₃ from the Materials Project", "solid MgGa₂O₄ from OQMD"]}}, "structure": {"cell": {"a": 2.986, "c": 11.879}, "sites": [["Cu", "1a", 0, 0, 0], ["Au", "1d", "1/3", "2/3", 0.5], ["Ga", "2i", "2/3", "1/3", 0.2402], ["O", "2g", 0, 0, 0.1556], ["O", "2h", "1/3", "2/3", 0.3236]], "relaxed_in": "r²SCAN", "starting_structure": "a calculated one from the Open Quantum Materials Database"}, "ground_state": {"method": "r²SCAN", "program": "our DFT code", "energy_above_hull_meV_per_atom": 77, "magnetic_order": "none"}, "notes_on_the_results": {"notes": ["Aligned by the mean electrostatic potential, HSE06's valence-band top lies 0.51 eV below r²SCAN's, and its conduction-band bottom 0.31 eV above r²SCAN's, whose gap is 0.67 eV with the supercell's settings. These values leave out spin–orbit coupling, which narrows the ground state's gap by 0.09 eV. Unless it is said below, a deep level stays put while those edges move, so its depth changes by that edge's shift.", "The level (+1/0) is shallow: no deeper state of its electron was found by a search that began in PBEsol, and a hydrogen-like model with a calculated band mass of 0.46 free-electron masses binds it by roughly 0.054 eV.", "At a charge of +1, it has 2 O at 1.88 Å, where Cu had 2 O at 1.85 Å.", "These energies put the crystal 77 meV per atom above its competing phases of other formulas, so it is taken as level with them, which narrows the chemical potentials' range or fixes them.", "At a charge of −1 the extra electrons spread widely from each of the search's usual starting structures that settled in PBEsol, whose conduction band lies too low. So two distorted starting structures were relaxed again at a k-point where that band lies 0.86 eV higher. None gave a settled structure with those electrons localised in the gap. A DX centre isn't ruled out.", "O₂ is taken as no richer than at 1000 K and 1 bar, and all else is at 0 K. No growth is in equilibrium with so unstable a crystal. Its own atoms' chemical potentials are on average 0.08 eV higher than those that are used, and one element's may be many times that, which would shift the formation energies, but not the levels."], "on_the_method": {"known_error": "Twenty donors' levels were 0.15 eV from measured ones on average, but the seven deeper than 0.1 eV were 0.4 off and the worst 1.4; formation energies were 0.5 eV off for Schottky and Frenkel pairs, nearly all in halides, and a like calculation of neutral oxygen vacancies was 0.8 eV off."}}, "run_times": {"this_property": ["Our DFT code, r²SCAN single point (8 atoms, 128 k-points): 10 s on 4 vCPUs (Intel Xeon).", "Our DFT code, HSE06 single point with band energies (8 atoms, 243 k-points, bands at 2 k-points): 48 s on 16 vCPUs (Intel Xeon).", "Our DFT code, r²SCAN single point with band energies (8 atoms, 300 k-points, bands at 4 k-points): 9 s on 4 vCPUs (Intel Xeon).", "Our DFT code, r²SCAN DFPT Γ-point phonons, permittivity and Born charges with their ground state (8 atoms, 243 k-points, further k-points of its own for the field's response): 52 s on 16 vCPUs (Intel Xeon).", "pydefect, finite-size charge corrections, 6 runs: 2 to 3 s each on 4 vCPUs (Intel Xeon), summing to 14 s.", "Its runs, timed or not, include those on the perfect crystal, and any on an element, but not those behind its hull of competing phases."]}}